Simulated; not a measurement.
{"formula": "CsEuAsS3", "space_group": "P2_1/c", "property": "Bader charges", "method": {"name": "r²SCAN+rVV10, with Bader's analysis of the density", "program": "our DFT code", "known_error": "In our tests on over 100 crystals, our DFT code's and VASP's mean charges of an element differed by 0.01 e in the median, and by about 0.3 e at most, in perchlorates, where our DFT code's match a calculation with all the electrons."}, "notes": ["A Bader charge is not an oxidation state: in a salt it's usually smaller, and in an alloy it also counts how the atoms share the space.", "Our own script averages the atoms' charges, and gives any maximum of the density on a bond between two like atoms of a non-metal or metalloid to those atoms.", "The remaining notes are on the crystal's structure and ground state.", "r²SCAN can make the volume of a compound of divalent Eu 5% too small.", "r²SCAN puts europium's filled 4f states too high, so the real gap may be much wider than r²SCAN's.", "r²SCAN+rVV10 can choose the wrong magnetic order, or give one to a crystal that really has none."], "caution": "The crystal's structure or ground state is in some doubt; see the notes after the results.", "structure": {"cell": {"a": 9.391, "b": 8.35, "c": 8.78, "beta": 104.39}, "sites": [["Cs", "4e", 0.0907, 0.0735, 0.2234], ["Eu", "4e", 0.4388, 0.7199, 0.464], ["As", "4e", 0.2868, 0.0481, 0.6508], ["S", "4e", 0.1819, 0.6893, 0.0771], ["S", "4e", 0.2657, 0.0805, 0.898], ["S", "4e", 0.4697, 0.0219, 0.2845]], "relaxed_in": "r²SCAN+rVV10", "starting_structure": "a measured one from the Crystallography Open Database"}, "values": {"mean_charges_e": {"Cs": 0.81, "Eu": 1.52, "As": 0.71, "S": -1.01}, "mean_basin_volumes_Å3": {"Cs": 35.5, "Eu": 20.1, "As": 21.3, "S": 30.0}}, "ground_state": {"method": "r²SCAN+rVV10", "program": "our DFT code", "energy_above_hull_meV_per_atom": 12, "magnetic_order": "ferromagnetic", "kind_of_order_is_decided_in_this_method": false}, "notes_on_the_results": {"notes": ["The remaining notes are on the crystal's structure and ground state.", "The magnetic order is undecided, since the lowest states are too close to rank with confidence."]}, "run_times": {"this_property": ["Our DFT code, r²SCAN+rVV10 single point with Bader charges (24 atoms, 60 k-points, spin-polarised): 88 s on 16 vCPUs (AMD EPYC)."]}}